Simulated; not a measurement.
{"formula": "PbFeO(BO3)", "space_group": "Pnma", "property": "the elastic constants, and the bulk, shear and Young's moduli", "method": {"name": "small strains, starting from the crystal as relaxed in BEEF-vdW", "program": "VASP 6.6.1", "run_in": "BEEF-vdW", "as_run": ["VASP strained the relaxed crystal, in BEEF-vdW."], "by_quantity": ["bulk modulus: BEEF-vdW, Hill's mean"], "in_general": "The cell is strained slightly along each independent direction, its atoms are relaxed, and the elastic constants are read from the stresses, in the ground state's own method and magnetic order. The moduli are Hill's means for a dense polycrystal at 0 K. They say how a perfect crystal gives at first, and nothing of when it yields or breaks. Our DFT code, VASP or ABINIT gives the forces and stresses, and our own scripts fit the constants to them. Outside our DFT code they also relax the atoms, and they correct VASP's stress for its cutoff."}, "notes": ["VASP strained the relaxed crystal, in BEEF-vdW."], "caution": "Some of these results are doubtful; see the notes after them.", "structure": {"cell": {"a": 6.884, "b": 6.04, "c": 8.79}, "sites": [["Pb", "4c", 0.0429, 0.25, 0.3485], ["Fe", "4a", 0, 0, 0], ["B", "4c", 0.2833, 0.25, 0.7645], ["O", "4c", 0.2002, 0.25, 0.9084], ["O", "4c", 0.3933, 0.25, 0.3964], ["O", "8d", 0.1729, 0.5501, 0.193]], "relaxed_in": "BEEF-vdW", "starting_structure": "a measured one from the Crystallography Open Database"}, "values": {"bulk_modulus_in_GPa": 49, "shear_modulus_in_GPa": 28, "Young's_modulus_in_GPa": 71}, "notes_on_the_results": {"notes": ["Elastic constants in GPa (atoms relaxed under strains of about 1%, x along a and y in the plane of a and b): C₁₁ = 42.1, C₁₂ = 22.9, C₁₃ = 53.9, C₂₂ = 156, C₂₃ = 64.0, C₃₃ = 110, C₄₄ = 56.8, C₅₅ = 43.5, C₆₆ = 30.4.", "A polycrystal, by Hill's mean: bulk modulus 49.4 GPa, shear modulus 28.0 GPa, Young's modulus 70.7 GPa, Poisson's ratio 0.26. The crystal is so anisotropic that the mean is only a rough guide, since Reuss's and Voigt's bounds put the bulk modulus between 33.3 and 65.5 GPa and the shear modulus between 18.8 and 37.3 GPa."]}, "run_times": {"this_calculation": ["The learned potential PET-OMat, finite-difference Hessian to precondition DFT's relaxation, 7 runs (28 atoms): 14 to 16 s each on 4 vCPUs (AMD EPYC), summing to 1.8 min.", "VASP, BEEF-vdW relaxation in a fixed cell for the elastic constants, 7 runs (28 atoms, 144 k-points, spin-polarised): from 21 min (2 steps) to 2.4 h (5 steps) on 32 vCPUs (AMD EPYC), summing to 7.5 h.", "VASP, BEEF-vdW single point for the elastic constants (28 atoms, 144 k-points, spin-polarised): 11 min on 32 vCPUs (AMD EPYC).", "Together these used 247 vCPU-hours."]}}